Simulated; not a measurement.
{"formula": "Cs2CdF4", "space_group": "I4/mmm", "property": "electric field gradients and quadrupole couplings", "method": {"name": "r²SCAN", "program": "dft", "known_error": "In our tests on 74 crystals, 83 quadrupole couplings of various elements lay typically 10% from the measured ones, and within 25% four times in five, though small ones can be far off."}, "notes": ["The gradients are for atoms at rest. Vzz is the tensor's principal value of largest size. A coupling is the size of eQVzz/h, for the isotope's tabulated quadrupole moment Q (Stone, IAEA, INDC(NDS)-0833, 2021). A site's number counts its element's sites in the structure's order.", "The remaining notes are on the crystal's structure and ground state.", "The gap of a halide in r²SCAN is typically 25 to 35% too narrow, by our tests."], "structure": {"cell": {"a": 4.484, "c": 14.705}, "sites": [["Cs", "4e", 0, 0, 0.353], ["Cd", "2a", 0, 0, 0], ["F", "4c", 0, 0.5, 0], ["F", "4e", 0, 0, 0.1504]], "relaxed_in": "r²SCAN", "starting_structure": "a calculated one, made by putting other elements into a structure from the Materials Project or the Crystallography Open Database and relaxing it with the learned potential PET-OMat"}, "values": {"sites": {"Cs": {"Vzz_1e21_V_per_m2": -1.87, "asymmetry": 0.0, "Vzz_axis": "along c (towards a neighbouring F)", "isotope": "133Cs", "quadrupole_coupling_size_MHz": 0.155, "highest_NQR_line_MHz": 0.033}, "Cd": {"Vzz_1e21_V_per_m2": -4.25, "asymmetry": 0.0}, "F1": {"Vzz_1e21_V_per_m2": 7.8, "asymmetry": 0.04}, "F2": {"Vzz_1e21_V_per_m2": 4.88, "asymmetry": 0.0}}}, "ground_state": {"method": "r²SCAN", "program": "dft", "energy_above_hull_meV_per_atom": 0, "magnetic_order": "none"}, "run_times": {"this_property": ["r²SCAN single point with electric field gradients (7 atoms, 243 k-points): 8 s on 4 vCPUs (Intel Xeon)."]}}